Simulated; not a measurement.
{"formula": "FePaSi2O8", "space_group": "I-4m2", "property": "electric field gradients and quadrupole couplings", "method": {"name": "r²SCAN+U (U = 2.5 eV on Fe)", "program": "dft", "known_error": "In our tests on 74 crystals, none a known magnet or with a U, 83 quadrupole couplings lay typically 10% from the measured ones, but small ones can be far off, and in four salts with nearly degenerate d orbitals Fe's Mössbauer splittings were mostly 1.6 to 3 times too large."}, "notes": ["The gradients are for atoms at rest. Vzz is the tensor's principal value of largest size. A coupling is the size of eQVzz/h, for the isotope's tabulated quadrupole moment Q (Stone, IAEA, INDC(NDS)-0833, 2021). A site's number counts its element's sites in the structure's order.", "Spin–orbit coupling is left out, which can move the gradients at and beside Pa. In our tests it moved some heavy elements' by next to nothing, and Bi's in Bi₂Se₃ by over half.", "The gradients are those of the magnetic state, whose order, uneven filling of the orbitals or slight distortion can give a site a gradient or an asymmetry that the structure's symmetry forbids. Where it makes a site's atoms differ, the largest is given. An NQR line leaves out the hyperfine field of that order, which would split it.", "The remaining notes are on the crystal's structure and ground state.", "Few compounds of Pa have been made, so a missing competing phase is likelier than usual.", "In our tests on oxides, the gap in r²SCAN with a U missed measured ones by 0.5 eV on average, and was about as often too wide as too narrow.", "r²SCAN+U can choose the wrong magnetic order, or give one to a crystal that really has none."], "structure": {"cell": {"a": 6.664, "c": 6.132}, "sites": [["Fe", "2a", 0, 0, 0], ["Pa", "2c", 0, 0.5, 0.25], ["Si", "2b", 0, 0, 0.5], ["Si", "2d", 0, 0.5, 0.75], ["O", "8i", 0.181, 0, 0.6754], ["O", "8i", 0.3108, 0, 0.0784]], "relaxed_in": "r²SCAN+U (U = 2.5 eV on Fe)", "starting_structure": "a calculated one from the Alexandria database"}, "values": {"sites": {"Fe": {"Vzz_1e21_V_per_m2": 2.51, "asymmetry": 0.01}, "Pa": {"Vzz_1e21_V_per_m2": null}, "Si1": {"Vzz_1e21_V_per_m2": -2.77, "asymmetry": 0.0}, "Si2": {"Vzz_1e21_V_per_m2": -1.36, "asymmetry": 0.0}, "O1": {"Vzz_1e21_V_per_m2": 4.58, "asymmetry": 0.73, "Vzz_axis": "at 16° to its shortest bond (to Si)", "isotope": "17O", "quadrupole_coupling_size_MHz": 2.84, "highest_NQR_line_MHz": 0.786}, "O2": {"Vzz_1e21_V_per_m2": 6.32, "asymmetry": 0.49, "Vzz_axis": "towards a neighbouring Si", "isotope": "17O", "quadrupole_coupling_size_MHz": 3.91, "highest_NQR_line_MHz": 1.13}}}, "ground_state": {"method": "r²SCAN+U", "program": "dft", "energy_above_hull_meV_per_atom": 110, "magnetic_order": "antiferromagnetic"}, "notes_on_the_results": {"notes": ["In 10²¹ V/m², Vzz comes out as +20.7 (asymmetry 0.00) at Pa. That isn't given as a value, since the f shell may be partly filled, and this calculation can't be relied on for which of its orbitals are filled.", "By Löwdin's projections, O1's p orbital along the axis of Vzz holds 1.61 electrons, and the two across it 1.71 each on average; O2's p orbital along the axis of Vzz holds 1.63 electrons, and the two across it 1.73 each on average. These counts move charge from anions to cations, so they compare only between sites with like neighbours, and to about 0.03 electron. In our tests an imbalance of under 0.2 electron followed the gradient poorly."]}, "run_times": {"this_property": ["r²SCAN+U single point with electric field gradients (24 atoms, 128 k-points, spin-polarised): 32 s on 16 vCPUs (Intel Xeon).", "r²SCAN+U single point (24 atoms, 128 k-points, spin-polarised): 60 s on 16 vCPUs (Intel Xeon).", "Together these used 25 vCPU-minutes."]}}